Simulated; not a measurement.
{"property": "core-level binding energies and their shifts (XPS)", "surface": "β-Si₃N₄(0001) with 6.0 NH₂ and 6.0 NH per nm²", "species": "AlCl3 (aluminium trichloride), adsorbed whole. Its Al is bonded to 1 N of the surface.", "structure_from": "r²SCAN+rVV10 in our DFT code relaxed it, after a search with a learned potential. It's the lowest structure found in which the adsorbate stays whole, and its reactions, which may lead lower, weren't searched for. In that functional it lies at -2.40 eV from the clean slab and the free adsorbate.", "series": ["Core levels after adsorption of the methylaluminium chlorides on β-Si₃N₄(0001) with 6.0 NH₂ and 6.0 NH per nm², changing the number of Cl", "Core levels after adsorption of compounds of Al on β-Si₃N₄(0001) with 6.0 NH₂ and 6.0 NH per nm², changing the ligands", "Core levels after adsorption of the compounds MCl3 on β-Si₃N₄(0001) with 6.0 NH₂ and 6.0 NH per nm², changing the central atom M", "Core levels after adsorption of AlCl3 on NHx-ended nitrides, changing the nitride", "Core levels after adsorption of AlCl3 on NHx-ended silicon nitride, changing its form and face", "Core levels after adsorption of AlCl3 on the metals, nitrides and oxides that meet in selective deposition, changing the surface", "Core levels after adsorption of AlCl3 on β-Si₃N₄(0001), changing how the surface is ended"], "slab": "The slab was cut from the bulk crystal, with five atomic planes. Its lowest layers are held at the bulk's places, and their cut bonds are capped with H. Its top was annealed with the learned potential PET-MAD-S 1.6, and r²SCAN+rVV10 then chose among several forms. Here its cell has 45 Si, 69 N, 45 H, Al and 3 Cl in all, on 1.50 nm², which makes 0.67 of the added species per nm². The crystal's own narrow channels run straight through the slab, to its held back.", "definition": "A binding energy is the energy that takes one electron out of that atom's core shell, with the other electrons relaxed and the nuclei held, as in the main line of an X-ray photoelectron spectrum (XPS). It counts from the clean face's vacuum level, with the substrate's own lines held where they are on the clean face, as spectra are aligned in practice. A measured spectrum counts from the sample's Fermi level, and so lies several eV lower, so it's the distances between the lines here, the substrate's included, that compare with one. A shift is this line less the other, so that a positive one is a higher binding energy. Its initial-state part is the change in the depth of the shell's Kohn–Sham level without a hole, and its final-state part is the rest, which is negative where the hole is better screened. Satellites, multiplets and vibrations are left out.", "method": "Plane-wave PAW DFT in VASP 6.6.1, in r²SCAN, HSE06 and PBEsol, all on that one structure, with a cutoff of 450 eV, real-space projectors, Gaussian smearing of 0.05 eV, the Γ point, and the Coulomb kernel cut off across the vacuum. The PAW files are Si_GW, N_GW, H, Al_GW and Cl_GW. Each energy is the difference of two self-consistent total energies, with and without the hole (ΔSCF). The hole is spherical and has no spin, and the rest of the core is frozen. The runs have no spin. The electron leaves the slab. Our own classical correction turns the thin slab, with a hole in every cell, into a thick solid with one hole. It treats the hole as a charge in a layered dielectric (after Komsa and Pasquarello, Phys. Rev. Lett. 110, 095505, 2013), whose permittivity is the slab's own answer to a field in r²SCAN. With a hole the bands' fillings are held, with few or no empty bands, so VASP's warnings of too few bands and of their order are expected. The energy is minimised until a step gains under 3 meV, or for at most 16 steps (twice, if those still gain over 30), in PBEsol from the ground state's orbitals, and then in each other functional from the last one's. That aims at the state which grows out of the ground state, though where the hole pulls an empty level down, electrons can drift into it. Charges are Bader's, from critic2, and count the hole's own. They're only a rough guide to a shift, since a hole makes its atom's basin swell, and the border between two atoms of one element moves easily. So a species' gain of Bader electrons overstates what the hole draws from the slab, most of all where its atom is bonded to the surface. A bond here is a distance within about 0.4 Å of the sum of two covalent radii.", "scale": "The calculation gives only differences, so each functional is made to match one measured line of each element, which no shift depends on: Al 2p3/2 at 72.7 eV from the Fermi level in aluminium (as given by Preobrajenski et al., 2021), with HSE06 made to match r²SCAN on AlCl3 gas instead; Cl 2p3/2 at 207.39 eV in HCl gas (as given by Beach, 1985); N 1s at 405.52 eV in NH3 gas (as given by Jana and Herbert, 2023); Si 2p3/2 at 107.1 eV in SiH4 gas (our estimate from the 107.3 eV that Ozaki et al., 2016 give for Si 2p, which we take for the doublet's centre). ", "known_errors": "Our lab check was on OH, water and small molecules on oxides, half of them on TiO₂. r²SCAN missed 14 measured shifts between two lines of one element in one sample by 0.30 eV on average, or 11% of their mean size (HSE06 by 0.31 eV and PBEsol by 0.29 eV), and by 1.1 at most, and had the right sign in 14 of the 14 of 0.2 eV or more. It missed 4 distances between lines of unlike elements by 0.34 eV on average, or 0.16% (HSE06 by 0.26 eV and PBEsol by 0.53 eV), and by 0.5 at most. That met our own marks. It had no case like this one, with such a species on this sort of substrate, so these values' errors may be larger. The scale of Al is set in a metallic crystal, and carries over to other materials less well. On such scales r²SCAN's binding energies of gases were off from measurements by -0.1 to +0.1 eV for Sn, -1.2 to -0.3 eV for Ti, -1.1 to -0.3 eV for Cr, +0.3 to +0.4 eV for Fe and +0.2 to +0.9 eV for Co (at most 0.3%), and no other element was tested. A distance between such a line and another element's has that error too, and shifts between like compounds should be surer. On the molecules by which we chose the PAW files, r²SCAN's shifts differed on average from those of all-electron PySCF, whose whole core relaxes, by 0.15 eV for Al (6%; 6 molecules; 0.09 eV in the final-state part alone), 0.09 eV for Cl (3%; 7 molecules; 0.03 eV in the final-state part alone), 0.04 eV for N (1%; 8 molecules; 0.02 eV in the final-state part alone) and 0.18 eV for Si (7%; 6 molecules; 0.11 eV in the final-state part alone). In tests on a few insulators and semiconductors, a line moved by 0.03 eV on average and 0.16 at most with the holes twice as far apart, at the same coverage (21 holes, in PBEsol); by 0.03 eV on average and 0.10 at most with a thicker slab (9 holes, in PBEsol); by 0.01 eV on average and 0.08 at most with a finer k-mesh (15 holes, in PBEsol); by 0.03 eV on average and 0.13 at most with a cutoff of 600 eV and exact projectors (9 holes, in r²SCAN). Between our thin slabs of one compound, the distance of the substrate's own lines from each other varies by up to about 0.4 eV (0.7 in SrTiO₃). No shift of a surface species from a free molecule was checked against measurements, and such a one also has the error of the face's vacuum level. The lines are for this coverage, and include the field of the species in the other cells. In three PBEsol tests outside metals, a quarter of the coverage moved a line by 0.14 to 0.37 eV, or 14 to 27% of the species' change to the vacuum level. A line also depends on its structure: bonds 0.02 Å shorter moved one molecule's Hf 4f by 0.22 eV.", "substrate": {"about": "Its own lines are of a hole on one atom near the clean slab's middle, which is only 4 Å under its outermost atoms, moved by their initial-state shifts to the mean of that element's atoms there.", "binding_energy_eV": {"Si 2p3/2": {"r²SCAN": 104.67, "HSE06": 104.68, "PBEsol": 104.55}, "N 1s": {"r²SCAN": 400.42, "HSE06": 400.44, "PBEsol": 400.55}}, "standard_deviation_of_those_atoms'_levels_in_r²SCAN_eV": {"Si": 0.05, "N": 0.1}, "electronic_permittivity_in_the_slab's_middle_in_r²SCAN": 4.1, "change_of_the_vacuum_level_from_the_clean_face's_in_r²SCAN_eV": 1.38}, "lines": [{"line": "Al 2p3/2", "atom": "Al1", "which_is": "Al in AlCl3, bonded to 3 Cl, and to N of the surface", "atoms_like_it_with_itself": 1, "bond_lengths_ang": {"Cl": [2.13, 2.13, 2.14], "surface N": [1.92]}, "height_over_the_clean_face's_outermost_heavy_atom_ang": 1.8, "binding_energy_eV": {"r²SCAN": 78.93, "HSE06": 78.87, "PBEsol": 78.68}, "shifts": [{"from": "free AlCl3's Al bonded to 3 Cl", "eV": {"r²SCAN": -3.71, "HSE06": -3.77, "PBEsol": -3.73}, "initial-state_part_in_r²SCAN_eV": -2.56, "final-state_part_in_r²SCAN_eV": -1.15}], "in_r²SCAN": {"bader_charge_without_and_with_the_hole_e": [2.4, 2.62], "species'_gain_of_bader_electrons_with_the_hole": 0.2, "correction_for_the_hole's_images_already_included_eV": 2.38}}, {"line": "Cl 2p3/2", "atom": "Cl2", "which_is": "Cl in AlCl3, bonded to Al", "atoms_like_it_with_itself": 3, "bond_lengths_ang": {"Al": [2.14]}, "height_over_the_clean_face's_outermost_heavy_atom_ang": 2.5, "binding_energy_eV": {"r²SCAN": 203.2, "HSE06": 203.16, "PBEsol": 203.2}, "shifts": [{"from": "free AlCl3's Cl bonded to Al", "eV": {"r²SCAN": -3.23, "HSE06": -3.27, "PBEsol": -3.24}, "initial-state_part_in_r²SCAN_eV": -2.19, "final-state_part_in_r²SCAN_eV": -1.04}], "in_r²SCAN": {"bader_charge_without_and_with_the_hole_e": [-0.82, 0.01], "species'_gain_of_bader_electrons_with_the_hole": 0.09, "range_of_the_like_atoms'_initial-state_shifts_from_this_one_eV": [-0.1, 0.06], "correction_for_the_hole's_images_already_included_eV": 2.44}}, {"line": "N 1s", "atom": "N3", "which_is": "surface N bonded to 2 H and Si, and to Al of the species", "atoms_like_it_with_itself": 1, "bond_lengths_ang": {"H": [1.03, 1.04], "Si": [1.8], "species Al": [1.92]}, "hydrogen_bonds": ["donated to N, 1.83 Å from the H", "donated to N, 2.29 Å from the H"], "height_over_the_clean_face's_outermost_heavy_atom_ang": -0.1, "binding_energy_eV": {"r²SCAN": 403.02, "HSE06": 403.07, "PBEsol": 402.97}, "shifts": [{"from": "the substrate's own line", "eV": {"r²SCAN": 2.6, "HSE06": 2.64, "PBEsol": 2.41}, "initial-state_part_in_r²SCAN_eV": 1.91, "final-state_part_in_r²SCAN_eV": 0.69}], "in_r²SCAN": {"bader_charge_without_and_with_the_hole_e": [-1.79, -1.53], "correction_for_the_hole's_images_already_included_eV": 2.13}}], "agreement_of_the_functionals": {"shifts_whose_sign_they_agree_on": 3, "shifts_whose_sign_they_disagree_on": 0, "their_mean_span": "0.11 eV, or 3% of the shifts' mean size"}, "clean_face's_top_atoms'_binding_energies_in_r²SCAN_eV": ["N bonded to 2 H and Si, 0.0 Å deep: 402.16", "N bonded to H and 2 Si, 1.5 Å deep: 400.95", "N bonded to 3 Si, 1.2 Å deep: 400.59", "N bonded to 3 Si, 2.9 Å deep: 400.64"], "structure": {"about": "In Å, with z along the outward normal. The atoms with lines are numbered, and the rest of the species and the slab's nearest atoms follow.", "cell_ang": [[13.158, 0.0, 0.0], [-6.579, 11.395, 0.0], [0.0, 0.0, 21.0]], "atoms": ["Al1 0.00 0.00 0.00", "Cl2 0.09 -2.04 0.63", "N3 -0.27 -0.10 -1.89", "Cl -1.76 0.98 0.71", "Cl 1.78 1.08 0.42", "H -0.78 -0.99 -2.01", "H -0.99 0.61 -2.16", "Si 0.86 -0.11 -3.30", "H 1.67 -3.35 -0.97", "H 1.53 2.82 -1.59", "H 3.45 -0.44 -1.00", "N -2.35 0.99 -3.32", "H -2.88 0.37 -2.71", "N 1.88 -1.46 -3.09", "N -0.11 -0.04 -4.72", "N 1.82 1.28 -3.30", "H -2.92 3.09 -0.98", "H -1.02 -2.98 -2.48", "N -0.47 -2.84 -3.33", "H 2.57 1.25 -2.61", "Si -1.84 0.13 -4.72", "H -4.66 0.50 -1.01", "N 4.01 -0.33 -1.83", "N 1.81 3.76 -1.83", "N 1.77 -3.88 -1.83", "H 1.87 4.33 -0.99", "Si 1.22 -3.06 -3.23", "H -1.62 -4.46 -1.38"]}, "run_times": ["the ground state of a slab in VASP, in PBEsol and then r²SCAN and then HSE06, with its answer to a field (163 atoms): 1,764 s on 16 vCPUs (Intel Xeon).", "a core hole of a slab in VASP, in PBEsol and then r²SCAN and then HSE06, 3 runs (163 atoms): 777 to 1,441 s each on 16 vCPUs (AMD EPYC, Intel Xeon)."]}